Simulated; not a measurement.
{"formula": "KNa2SbF6", "space_group": "R3", "property": "Bader charges", "method": {"name": "r²SCAN, with Bader's analysis of the density", "program": "our DFT code", "known_error": "In our tests on over 100 crystals, our DFT code's and VASP's mean charges of an element differed by 0.01 e in the median, and by about 0.3 e at most, in perchlorates, where our DFT code's match a calculation with all the electrons."}, "notes": ["A Bader charge is not an oxidation state: in a salt it's usually smaller, and in an alloy it also counts how the atoms share the space.", "Our own script averages the atoms' charges, and gives any maximum of the density on a bond between two like atoms of a non-metal or metalloid to those atoms.", "The values leave out spin–orbit coupling.", "The remaining notes are on the crystal's structure and ground state.", "The gap of a halide in r²SCAN is typically 25 to 35% too narrow, by our tests."], "values": {"mean_charges_e": {"K": 0.9, "Na": 0.9, "Sb": 2.21, "F": -0.82}, "mean_basin_volumes_Å3": {"K": 19.8, "Na": 8.3, "Sb": 19.5, "F": 16.2}}, "structure": {"cell": {"a": 6.116, "c": 14.17}, "sites": [["K", "3a", 0, 0, 0], ["Na", "3a", 0, 0, 0.2313], ["Na", "3a", 0, 0, 0.7433], ["Sb", "3a", 0, 0, 0.515], ["F", "9b", 0.0382, 0.3394, 0.8123], ["F", "9b", 0.1055, 0.6971, 0.2812]], "relaxed_in": "r²SCAN", "starting_structure": "a calculated one from the Alexandria database"}, "ground_state": {"method": "r²SCAN", "program": "our DFT code", "energy_above_hull_meV_per_atom": 35, "magnetic_order": "none"}, "run_times": {"this_property": ["Our DFT code, r²SCAN single point with Bader charges (10 atoms, 7×7×7 k-mesh): 30 s on 4 vCPUs (Intel Xeon)."]}}